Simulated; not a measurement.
{"formula": "AgCuInGaTe4", "space_group": "I-4", "property": "surface energy and band edges", "of": {"face": "(1 0 1)", "terminations": ["Te, with Ga at 0.74 Å beneath it as cut", "Cu, with Te at 0.55 Å beneath it as cut"]}, "method": {"name": "r²SCAN+rVV10 on a slab, with HSE06 for the band edges that are marked so", "program": "dft", "known_error": "In our tests on ten faces, ionisation energies were on average 0.4 eV off in HSE06 and 0.8 in r²SCAN, and up to 1.1 and 1.7 too low (MgO), and seven faces' affinities 0.3 and 0.4 eV off on average, and up to 0.9 and 1.2; the surface energy is untested."}, "notes": ["The cut breaks 4.6 Cu–Te (2.57 Å), 2.3 Ag–Te (2.76 Å) and 2.3 Ga–Te (2.63 Å) bonds per nm², for the two new faces together.", "The slab's two sides differ, so its energy and stress are their means, and any pair of numbers is in the order of the terminations.", "The slab is bare and stoichiometric. A learned potential (PET-OMat) chose its cut and starting positions, from which r²SCAN+rVV10 relaxed it, with its middle held. A reconstruction may have been missed.", "The remaining notes are on the crystal's structure and ground state.", "r²SCAN+rVV10 puts Cu's and Ag's filled d levels too high, so such a compound's gap is typically 0.6 to 1.1 eV too narrow, and can close.", "With spin–orbit coupling a gap in r²SCAN+rVV10 is usually too narrow, so it needn't be nearer the real one than the gap without."], "caution": "Some of these results are doubtful; see the notes after them.", "structure": {"cell": {"a": 6.256, "c": 12.25}, "sites": [["Ag", "2a", 0, 0, 0], ["Cu", "2c", 0, 0.5, 0.25], ["In", "2d", 0, 0.5, 0.75], ["Ga", "2b", 0, 0, 0.5], ["Te", "8g", 0.2241, 0.2581, 0.3744]], "relaxed_in": "r²SCAN+rVV10", "starting_structure": "a calculated one from the Materials Project", "slab": {"atoms": 32, "thickness_A": 22.3, "surface_cell": {"a": 6.26, "b": 7.56, "gamma": 114.5}}}, "values": {"mean_surface_energy_J_per_m2": 0.47, "ionisation_energy_eV": [5.03, 4.96], "electron_affinity_eV": [4.45, 4.38], "ionisation_energy_hse06_eV": [5.35, 5.28], "electron_affinity_hse06_eV": [4.24, 4.17], "mean_tensile_surface_stress_averaged_over_directions_N_per_m": 0.3, "outer_atoms_move_out_from_slab_middle_A": [{"Te": -0.04}, {"Cu": -1.13}]}, "ground_state": {"method": "r²SCAN+rVV10", "program": "dft", "energy_above_hull_meV_per_atom": 5, "magnetic_order": "none"}, "notes_on_the_results": {"notes": ["Relaxing forms new Ag–Cu bonds of 2.82 Å.", "It moves Cu atoms by up to 1.4 Å, so the values are of a face that has rearranged, and may no longer end as it was cut.", "The values leave out spin–orbit coupling, which takes the crystal's gap from 0.58 to 0.40 eV, and can move both band edges.", "Another cut of this face gives 0.49 J/m², as the mean of its two sides."]}, "run_times": {"this_property": ["The learned potential PET-OMat, first guess at the structure, which DFT may not use (8 atoms): 8 s on 4 vCPUs (Intel Xeon).", "The learned potential PET-OMat, screening and relaxations of candidate slabs, 3 runs (at most 128 atoms): from 56 s (1 face) to 5.3 min (14 faces) on 16 vCPUs (AMD EPYC), summing to 8.0 min.", "r²SCAN+rVV10 single point, 26 runs: from 23 s (24 atoms, 9 k-points, cell with vacuum) to 11 min (64 atoms, 45 k-points, cell with vacuum) on 16 vCPUs, summing to 47 min.", "r²SCAN+rVV10 single point, 4 runs: from 17 s (8 atoms, 140 k-points) to 3.4 min (24 atoms, 20 k-points, cell with vacuum) on 4 vCPUs, summing to 5.9 min.", "r²SCAN+rVV10 relaxation in a fixed cell, 2 runs (24 atoms, cell with vacuum, 5 steps): 1.7 min (12 k-points) and 2.0 min (9 k-points) on 4 vCPUs.", "r²SCAN+rVV10 relaxation in a fixed cell, 8 runs (cell with vacuum): from 49 s (32 atoms, 12 k-points, 6 steps) to 5.0 min (48 atoms, 8 k-points, 16 steps) on 16 vCPUs (AMD EPYC), summing to 19 min.", "r²SCAN+rVV10 single point with band energies, 5 runs (cell with vacuum): from 72 s (32 atoms, 20 k-points, bands at 20 k-points) to 5.1 min (64 atoms, 15 k-points, bands at 17 k-points) on 16 vCPUs (AMD EPYC), summing to 14 min.", "r²SCAN+rVV10 single point with band energies (8 atoms, 75 k-points, bands at 1 k-point): 12 s on 4 vCPUs (AMD EPYC).", "HSE06 single point with band energies (8 atoms, 75 k-points, bands at 1 k-point): 34 s on 16 vCPUs (Intel Xeon).", "HSE06 single point, 3 runs (24 atoms, 9 k-points, cell with vacuum): 13 to 26 min each on 16 vCPUs, summing to 54 min.", "HSE06 single point, 2 runs (48 atoms, 6 k-points, cell with vacuum): 38 to 40 min each on 32 vCPUs (AMD EPYC).", "Together these used 80 vCPU-hours.", "These runs were for 6 cuts of its faces together."]}}